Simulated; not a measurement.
{"formula": "AgPS", "space_group": "Pnma", "property": "phonon spectrum", "method": {"name": "harmonic phonons by finite displacements in r²SCAN", "program": "Our DFT code for the forces and phonopy 4.13 for the interpolation, with our own scripts for the force constants and sums", "known_error": "In our tests of r²SCAN, 11 of 136 crystals with a measured structure had an imaginary mode, and in 7 crystals whose lowest mode was at 20i to 73i cm⁻¹, VASP's lay within 9 cm⁻¹ of it."}, "notes": ["The force constants are from frozen waves at 9 distinct wavevectors, on a superlattice that is at least 13 Å across.", "The LO–TO splitting is from Born charges and ε∞ found by perturbation theory in our DFT code with r²SCAN.", "The optical frequencies at Γ are without the shift of the longitudinal modes.", "The zone's boundary is listed only where a wave doubles the cell.", "The dispersion's lines are in the reciprocal axes of the conventional cell, and run from Γ up to the wave that doubles the primitive cell. A point with * is interpolated, which is least sure for the lowest branches, and can make a real mode imaginary. At ζ = 0 the longitudinal modes have their shift for that direction.", "A negative frequency is an imaginary one.", "Wavevectors q are in the reciprocal axes of the conventional cell.", "The remaining notes are on the crystal's structure and ground state.", "r²SCAN puts Cu's and Ag's filled d levels too high, so such a compound's gap is typically 0.6 to 1.1 eV too narrow, and can close."], "caution": "Some of these results are doubtful; see the notes after them.", "values": {"has_imaginary_modes": true, "most_imaginary_frequency_cm-1": -29, "most_imaginary_at": "q = (1/2, 0, 1/2)", "highest_frequency_cm-1": 527, "optical_frequencies_at_gamma_cm-1": [16, 33, 40, 48, 51, 61, 71, 74, 89, 105, 105, 116, 123, 130, 136, 141, 154, 213, 214, 223, 229, 262, 263, 268, 277, 379, 383, 462, 466, 497, 499, 512, 520], "highest_longitudinal_frequency_at_gamma_cm-1": 527, "frequencies_at_zone_boundary_cm-1": {"q = (1/2, 0, 1/2)": [-29, -29, 36, 36, 49, 49, 60, 60, 62, 62, 71, 71, 108, 108, 124, 124, 131, 131, 140, 140, 224, 224, 229, 229, 260, 260, 265, 265, 382, 382, 479, 479, 502, 502, 522, 522], "q = (0, 0, 1/2)": [-29, -29, 36, 36, 51, 51, 54, 54, 64, 64, 71, 71, 107, 107, 123, 123, 131, 131, 141, 141, 224, 224, 230, 230, 260, 260, 266, 266, 382, 382, 478, 478, 503, 503, 522, 522], "q = (1/2, 0, 0)": [12, 12, 29, 29, 35, 35, 61, 61, 68, 68, 71, 71, 106, 106, 121, 121, 132, 132, 149, 149, 213, 213, 225, 225, 262, 262, 273, 273, 381, 381, 464, 464, 503, 503, 518, 518], "q = (0, 1/2, 1/2)": [22, 22, 32, 32, 63, 63, 73, 73, 83, 83, 88, 88, 160, 160, 173, 173, 205, 205, 212, 212, 250, 250, 256, 256, 264, 264, 270, 270, 376, 376, 376, 376, 483, 483, 484, 484], "q = (0, 1/2, 0)": [25, 25, 32, 32, 64, 64, 70, 70, 82, 82, 90, 90, 168, 168, 181, 181, 211, 211, 212, 212, 241, 241, 242, 242, 260, 260, 262, 262, 378, 378, 383, 383, 487, 487, 488, 488], "q = (1/2, 1/2, 0)": [30, 30, 30, 30, 68, 68, 68, 68, 86, 86, 86, 86, 175, 175, 175, 175, 211, 211, 211, 211, 242, 242, 242, 242, 261, 261, 261, 261, 381, 381, 381, 381, 487, 487, 487, 487], "q = (1/2, 1/2, 1/2)": [30, 30, 30, 30, 69, 69, 69, 69, 86, 86, 86, 86, 168, 168, 168, 168, 208, 208, 208, 208, 253, 253, 253, 253, 266, 266, 266, 266, 376, 376, 376, 376, 484, 484, 484, 484]}, "dispersion_cm-1": {"(ζ, 0, 0)": {"ζ = 0": [0, 0, 0, 16, 33, 40, 48, 52, 61, 71, 74, 89, 105, 105, 116, 129, 130, 136, 141, 154, 213, 214, 223, 230, 261, 263, 268, 277, 379, 383, 462, 466, 499, 510, 512, 520], "ζ = 1/4*": [7, 15, 16, 34, 35, 38, 41, 60, 64, 69, 72, 84, 105, 105, 117, 127, 130, 134, 144, 152, 213, 213, 223, 228, 262, 263, 270, 276, 379, 382, 463, 465, 500, 507, 515, 520], "ζ = 1/2": [12, 12, 29, 29, 35, 35, 61, 61, 68, 68, 71, 71, 106, 106, 121, 121, 132, 132, 149, 149, 213, 213, 225, 225, 262, 262, 273, 273, 381, 381, 464, 464, 503, 503, 518, 518]}, "(0, ζ, 0)": {"ζ = 0": [0, 0, 0, 16, 33, 40, 48, 51, 61, 71, 76, 89, 105, 105, 123, 126, 130, 136, 141, 154, 213, 214, 223, 229, 261, 263, 268, 277, 379, 383, 462, 466, 497, 499, 512, 520], "ζ = 1/4*": [36, 36, 37, 37, 38, 53, 60, 69, 78, 83, 91, 93, 126, 138, 172, 172, 206, 206, 207, 209, 218, 219, 226, 233, 241, 251, 254, 254, 380, 385, 405, 410, 482, 489, 495, 503], "ζ = 1/2": [25, 25, 32, 32, 64, 64, 70, 70, 82, 82, 90, 90, 168, 168, 181, 181, 211, 211, 212, 212, 241, 241, 242, 242, 260, 260, 262, 262, 378, 378, 383, 383, 487, 487, 488, 488]}, "(0, 0, ζ)": {"ζ = 0": [0, 0, 0, 16, 33, 40, 48, 51, 61, 73, 74, 89, 105, 105, 116, 123, 130, 138, 141, 154, 213, 214, 224, 229, 261, 268, 271, 277, 379, 383, 462, 466, 497, 499, 512, 527], "ζ = 1/4*": [-12, 20, 28, 28, 32, 46, 54, 58, 66, 73, 74, 82, 82, 98, 118, 125, 133, 138, 141, 152, 218, 220, 227, 227, 263, 264, 266, 272, 380, 383, 471, 472, 495, 510, 510, 526], "ζ = 11/24*": [-29, -27, 35, 36, 50, 50, 55, 56, 64, 65, 70, 71, 104, 108, 123, 123, 131, 132, 139, 142, 223, 224, 229, 230, 259, 260, 266, 267, 381, 382, 478, 478, 501, 505, 520, 523], "ζ = 1/2": [-29, -29, 36, 36, 51, 51, 54, 54, 64, 64, 71, 71, 107, 107, 123, 123, 131, 131, 141, 141, 224, 224, 230, 230, 260, 260, 266, 266, 382, 382, 478, 478, 503, 503, 522, 522]}}, "density_of_states": {"bin_width_cm-1": 40, "percent_of_modes": [11, 14, 9, 8, 7, 14, 14, 0, 0, 8, 1, 2, 11, 0], "percent_imaginary": 0.2}, "mean_frequency_cm-1": null, "zero_point_energy_meV_per_atom": null, "vibrational_entropy_J_per_K_mol_atoms": null, "isochoric_heat_capacity_J_per_K_mol_atoms": null}, "structure": {"cell": {"a": 11.992, "b": 3.541, "c": 5.878}, "sites": [["Ag", "4c", 0.1468, 0.25, 0.0913], ["P", "4c", 0.0013, 0.25, 0.3739], ["S", "4c", 0.3428, 0.25, 0.2666]], "relaxed_in": "r²SCAN", "starting_structure": "a calculated one from the Alexandria database"}, "ground_state": {"method": "r²SCAN", "program": "our DFT code", "energy_above_hull_meV_per_atom": 35, "magnetic_order": "none"}, "notes_on_the_results": {"notes": ["There are imaginary modes at 2 of the 9 wavevectors that were calculated. The lowest calculated mode is 29i cm⁻¹ at q = (1/2, 0, 1/2). It has 58% of its kinetic energy on Ag, 22% on S and 20% on P, and moves the atoms mostly along b. So the crystal would distort at 0 K, unless zero-point motion prevents it. Heat can make such a structure stable, which harmonic phonons can't show.", "The sums over the modes don't count as values, since they need every mode to be real. With every imaginary mode, which is 0.2% of all, taken as a real one of the same size, the sums over the zone give a mean frequency of 210 cm⁻¹, a zero-point energy of 39.1 meV per atom, and at 298 K an entropy of 33.9 and a heat capacity of 22.2 J/(K·mol of atoms). The lowest gap in the spectrum runs from 277 to 374 cm⁻¹."]}, "run_times": {"this_property": ["Our DFT code, r²SCAN single point (12 atoms, 240 k-points): 23 s on 4 vCPUs (AMD EPYC).", "Our DFT code, r²SCAN single point, 50 runs: from 17 s (12 atoms, 240 k-points) to 47 s (24 atoms, 120 k-points) on 16 vCPUs (AMD EPYC), summing to 28 min.", "Our DFT code, r²SCAN single point, 18 runs (48 atoms, 60 k-points): 63 s to 2.3 min each on 16 vCPUs (AMD EPYC), summing to 31 min.", "Our DFT code, r²SCAN DFPT permittivity and Born charges with their ground state (12 atoms, 160 k-points, further k-points of its own for the field's response): 6 s on one H100 GPU.", "phonopy, phonon spectrum and thermal properties from given force constants (12 atoms): 2 s on 4 vCPUs (AMD EPYC).", "phonopy, phonon density of states from given force constants (12 atoms): 2 s on 4 vCPUs (AMD EPYC).", "phonopy, phonon dispersion from given force constants (12 atoms): 2 s on 4 vCPUs (AMD EPYC).", "Together these used 16 vCPU-hours and 6 s of an H100."]}}